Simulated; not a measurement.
{"formula": "CuGaTeSe", "space_group": "I2_12_12_1", "property": "infrared spectrum", "method": {"name": "r²SCAN+rVV10, from the harmonic vibrations at Γ and the Born charges, with the response to a field in r²SCAN", "program": "dft", "known_error": "In our tests of r²SCAN on 200 measured infrared and Raman lines of 41 crystals, half of the frequencies were within 1.6% and nine in ten within 7%, soft ones worst, but no intensity was compared with a measurement."}, "notes": ["By symmetry, the optical modes are 4A, seen in Raman spectra alone; and 5B1 + 6B2 + 6B3, seen in both Raman and infrared spectra.", "Only a few kinds of bond are examined in naming a mode's motion, so it may also stretch others.", "The lines are at their harmonic, transverse frequencies. Stability away from Γ wasn't calculated. Intensities are areas, averaged over directions and for a mole of the formula as it's written. A relative one has the largest as 100, and is null where symmetry forbids the line. Brackets give the direction of the field that is absorbed. Only the main shares of the kinetic energy are given.", "The values leave out spin–orbit coupling.", "The remaining notes are on the crystal's structure and ground state.", "r²SCAN+rVV10 puts Cu's and Ag's filled d levels too high, so such a compound's gap is typically 0.6 to 1.1 eV too narrow, and can close.", "With spin–orbit coupling a gap in r²SCAN+rVV10 is usually too narrow, so it needn't be nearer the real one than the gap without."], "caution": "Some of these results are doubtful; see the notes after them.", "values": {"infrared_active_lines": 17, "strongest_line_cm-1": 221, "its_intensity_km_per_mol": 142, "total_intensity_km_per_mol": 540, "highest_polar_longitudinal_frequency_cm-1": 240, "lines": [{"frequency_cm-1": 58, "symmetry": "B2 (∥ b)", "relative_intensity": 0, "raman_active": true, "kinetic_energy": "Cu 42%, Te 27%, Se 19%"}, {"frequency_cm-1": 61, "symmetry": "B3 (∥ a)", "relative_intensity": 0, "raman_active": true, "kinetic_energy": "Cu 45%, Se 23%, Te 22%"}, {"frequency_cm-1": 78, "symmetry": "B1 (∥ c)", "relative_intensity": 2, "raman_active": true, "kinetic_energy": "Te 33%, Cu 32%, Ga 26%"}, {"frequency_cm-1": 81, "symmetry": "B2 (∥ b)", "relative_intensity": 0, "raman_active": true, "kinetic_energy": "Te 54%, Ga 28%"}, {"frequency_cm-1": 86, "symmetry": "A", "relative_intensity": null, "raman_active": true, "kinetic_energy": "Cu 39%, Te 33%, Ga 19%"}, {"frequency_cm-1": 88, "symmetry": "B3 (∥ a)", "relative_intensity": 0, "raman_active": true, "kinetic_energy": "Ga 43%, Se 37%, Cu 17%"}, {"frequency_cm-1": 150, "symmetry": "B2 (∥ b)", "relative_intensity": 1, "raman_active": true, "kinetic_energy": "Cu 69%, Ga 17%", "motion": "stretches Cu–Se"}, {"frequency_cm-1": 153, "symmetry": "B3 (∥ a)", "relative_intensity": 1, "raman_active": true, "kinetic_energy": "Cu 81%"}, {"frequency_cm-1": 156, "symmetry": "A", "relative_intensity": null, "raman_active": true, "kinetic_energy": "Te 53%, Se 24%, Cu 23%"}, {"frequency_cm-1": 159, "symmetry": "B1 (∥ c)", "relative_intensity": 0, "raman_active": true, "kinetic_energy": "Te 50%, Se 41%"}, {"frequency_cm-1": 171, "symmetry": "B1 (∥ c)", "relative_intensity": 9, "raman_active": true, "kinetic_energy": "Te 57%, Se 29%"}, {"frequency_cm-1": 171, "symmetry": "A", "relative_intensity": null, "raman_active": true, "kinetic_energy": "Se 42%, Cu 38%, Ga 20%", "motion": "stretches Cu–Se"}, {"frequency_cm-1": 177, "symmetry": "B2 (∥ b)", "relative_intensity": 6, "raman_active": true, "kinetic_energy": "Cu 55%, Te 45%"}, {"frequency_cm-1": 187, "symmetry": "B3 (∥ a)", "relative_intensity": 26, "raman_active": true, "kinetic_energy": "Se 60%, Cu 38%", "motion": "stretches Cu–Se"}, {"frequency_cm-1": 187, "symmetry": "B1 (∥ c)", "relative_intensity": 24, "raman_active": true, "kinetic_energy": "Se 55%, Cu 35%", "motion": "stretches Cu–Se"}, {"frequency_cm-1": 216, "symmetry": "B2 (∥ b)", "relative_intensity": 43, "raman_active": true, "kinetic_energy": "Ga 64%, Te 36%"}, {"frequency_cm-1": 218, "symmetry": "B3 (∥ a)", "relative_intensity": 20, "raman_active": true, "kinetic_energy": "Ga 49%, Se 42%", "motion": "stretches Ga–Se"}, {"frequency_cm-1": 221, "symmetry": "B1 (∥ c)", "relative_intensity": 100, "raman_active": true, "kinetic_energy": "Ga 44%, Se 43%", "motion": "stretches Ga–Se"}, {"frequency_cm-1": 224, "symmetry": "B3 (∥ a)", "relative_intensity": 87, "raman_active": true, "kinetic_energy": "Ga 68%, Te 18%"}, {"frequency_cm-1": 225, "symmetry": "B2 (∥ b)", "relative_intensity": 61, "raman_active": true, "kinetic_energy": "Ga 58%, Se 41%", "motion": "stretches Ga–Se"}, {"frequency_cm-1": 227, "symmetry": "A", "relative_intensity": null, "raman_active": true, "kinetic_energy": "Ga 61%, Se 25%", "motion": "stretches Ga–Se"}]}, "structure": {"cell": {"a": 5.789, "b": 5.816, "c": 11.484}, "sites": [["Cu", "4c", 0, 0.25, 0.1121], ["Ga", "4c", 0, 0.25, 0.6184], ["Te", "4a", 0.7656, 0, 0.25], ["Se", "4b", 0.25, 0.0001, 0]], "relaxed_in": "r²SCAN+rVV10", "starting_structure": "a calculated one from the Materials Project"}, "ground_state": {"method": "r²SCAN+rVV10", "program": "dft", "energy_above_hull_meV_per_atom": 24, "magnetic_order": "none"}, "notes_on_the_results": {"notes": ["The second strongest line, at 224 cm⁻¹, is 87% as strong as the strongest, so a small error could make them change places.", "The Born charges, as means over directions and each element's atoms, are 0.82 for Cu, 2.62 for Ga, −1.46 for Te and −1.98 for Se. A line's dipole needn't follow from the mean Born charges, since their principal values run from −2.29 to −1.00 for Te and from −2.83 to −1.35 for Se."]}, "run_times": {"this_property": ["r²SCAN+rVV10 finite-difference Γ-point phonons with their ground state (8 atoms, 200 k-points): 2.2 min on 16 vCPUs (AMD EPYC).", "r²SCAN DFPT permittivity and Born charges with their ground state (8 atoms, 200 k-points, further k-points of its own for the field's response): 2.3 min on 16 vCPUs (AMD EPYC).", "Together these used 71 vCPU-minutes."]}}